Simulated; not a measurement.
{"formula": "Y6Pd2Au", "space_group": "Immm", "property": "Bader charges", "method": {"name": "r²SCAN, with Bader's analysis of the density", "program": "our DFT code", "known_error": "In our tests on over 100 crystals, our DFT code's and VASP's mean charges of an element differed by 0.01 e in the median, and by about 0.3 e at most, in perchlorates, where our DFT code's match a calculation with all the electrons."}, "notes": ["Sites are numbered by element in the order of the structure's list, and are given only where an element's atoms differ by 0.05 e or more.", "A Bader charge is not an oxidation state: in a salt it's usually smaller, and in an alloy it also counts how the atoms share the space.", "Our own script averages the atoms' charges, and gives any maximum of the density on a bond between two like atoms of a non-metal or metalloid to those atoms.", "Electrons between the atoms, as in an electride, count as an atom's unless the density has a maximum there.", "The values leave out spin–orbit coupling."], "structure": {"cell": {"a": 9.441, "b": 9.743, "c": 10.127}, "sites": [["Y", "8l", 0, 0.3123, 0.2421], ["Y", "8m", 0.2005, 0, 0.1678], ["Y", "8n", 0.2818, 0.3226, 0], ["Pd", "4g", 0, 0.1577, 0], ["Pd", "4i", 0, 0, 0.3667], ["Au", "2b", 0, 0.5, 0.5], ["Au", "2d", 0.5, 0, 0.5]], "relaxed_in": "r²SCAN", "starting_structure": "a calculated one from the Alexandria database"}, "values": {"mean_charges_e": {"Y": 1.18, "Pd": -2.15, "Au": -2.78}, "charges_of_unlike_sites_e": {"Y1": 0.92, "Y2": 1.29, "Y3": 1.33, "Pd1": -2.08, "Pd2": -2.22, "Au1": -3.06, "Au2": -2.49}, "mean_basin_volumes_Å3": {"Y": 21.3, "Pd": 31.3, "Au": 42.4}}, "ground_state": {"method": "r²SCAN", "program": "our DFT code", "energy_above_hull_meV_per_atom": 44, "magnetic_order": "none"}, "run_times": {"this_property": ["Our DFT code, r²SCAN single point with Bader charges (18 atoms, 192 k-points): 18 s on 16 vCPUs (AMD EPYC)."]}}